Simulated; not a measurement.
{"series": "Cu in the voids of amorphous Ta–Si–N with about 2.5 to 3 Ta to each Si", "what_changes": "the share of N", "about": "These values are gathered from the members' own records, and the series may have further members that aren't given here. A pair of members is compared in the methods that have both. The methods disagree on it if two put it in opposite orders, each by more than any stated margin, and it's otherwise too close to tell if one is within that margin. Signs are counted likewise. A percentage is null where the mean size is within the margin. Agreement between methods doesn't show that they're right.", "quantities": [{"quantity": "the mean solution energy of an extra atom that was put into a void, against its element, in eV", "methods_and_checks": ["Plane-wave PAW DFT, on paths that a learned potential proposed, in cells of 100 to 120 atoms that learned potentials quenched. The other methods are single points on them, and PBEsol's and RPBE's are scaled to their own volumes. This missed its check. It rests on three loose measurements of Cu's activation energy, with a mark of 25% on average. The last probably includes the energy of solution, and our mean top over the element is 58% under it. We found no value that we could use for amorphous Ta–N, Ta–Si–N, Ti–Si–N, W–N or a carbide. In 32 scored cases in metallic glasses the same barrier was on average 53% off, and too low in all. So these single hops' barriers and rates shouldn't be taken for those of long-range diffusion. No solution energy was checked. Sites differ, so in nitrides and carbides a case's mean solution energy has a standard error of about 0.24 eV (34% of its typical size), and its mean barrier one of 0.23 eV (18%). In other hosts those are 0.16 eV (26%) and 0.18 eV (16%)."]}, {"quantity": "the mean barrier of the lowest single hop that was found from where it came to rest, in eV", "methods_and_checks": ["Plane-wave PAW DFT, on paths that a learned potential proposed, in cells of 100 to 120 atoms that learned potentials quenched. The other methods are single points on them, and PBEsol's and RPBE's are scaled to their own volumes. This missed its check. It rests on three loose measurements of Cu's activation energy, with a mark of 25% on average. The last probably includes the energy of solution, and our mean top over the element is 58% under it. We found no value that we could use for amorphous Ta–N, Ta–Si–N, Ti–Si–N, W–N or a carbide. In 32 scored cases in metallic glasses the same barrier was on average 53% off, and too low in all. So these single hops' barriers and rates shouldn't be taken for those of long-range diffusion. No solution energy was checked. Sites differ, so in nitrides and carbides a case's mean solution energy has a standard error of about 0.24 eV (34% of its typical size), and its mean barrier one of 0.23 eV (18%). In other hosts those are 0.16 eV (26%) and 0.18 eV (16%)."], "members": [{"member": "amorphous Ta₇₅Si₂₅", "note": "Its record has doubts on 1 of 6 places.", "r²SCAN": 0.97, "PBEsol": 0.93, "RPBE": 0.87}, {"member": "amorphous Ta₅₀Si₂₀N₃₀", "note": "In 2 of 6 places it took a host atom's site.", "r²SCAN": 0.92, "PBEsol": 0.94, "RPBE": 0.81}, {"member": "amorphous Ta₃₆Si₁₄N₅₀", "note": "Its record has doubts on 4 of 6 places.", "r²SCAN": 1.03, "PBEsol": 0.95, "RPBE": 0.89}], "agreement": {"margin": 0.05, "all methods": {"on_each_member's_sign": {"agree": 3, "disagree": 0}, "on_each_pair's_order": {"agree": 0, "disagree": 0, "too_close_to_tell": 3}}, "PBEsol against r²SCAN": {"on_each_member's_sign": {"agree": 3, "disagree": 0}, "on_each_pair's_order": {"agree": 0, "disagree": 0, "too_close_to_tell": 3}, "mean_difference": -0.0333, "mean_absolute_difference_as_percent_of_the_mean_size": 4.8, "mean_absolute_difference_in_changes_between_members_as_percent_of_their_mean_size": 90.9}, "RPBE against r²SCAN": {"on_each_member's_sign": {"agree": 3, "disagree": 0}, "on_each_pair's_order": {"agree": 1, "disagree": 0, "too_close_to_tell": 2}, "mean_difference": -0.117, "mean_absolute_difference_as_percent_of_the_mean_size": 12.0, "mean_absolute_difference_in_changes_between_members_as_percent_of_their_mean_size": 36.4}}}, {"quantity": "the mean energy at that hop's top, against the guest's element, in eV", "methods_and_checks": ["Plane-wave PAW DFT, on paths that a learned potential proposed, in cells of 100 to 120 atoms that learned potentials quenched. The other methods are single points on them, and PBEsol's and RPBE's are scaled to their own volumes. This missed its check. It rests on three loose measurements of Cu's activation energy, with a mark of 25% on average. The last probably includes the energy of solution, and our mean top over the element is 58% under it. We found no value that we could use for amorphous Ta–N, Ta–Si–N, Ti–Si–N, W–N or a carbide. In 32 scored cases in metallic glasses the same barrier was on average 53% off, and too low in all. So these single hops' barriers and rates shouldn't be taken for those of long-range diffusion. No solution energy was checked. Sites differ, so in nitrides and carbides a case's mean solution energy has a standard error of about 0.24 eV (34% of its typical size), and its mean barrier one of 0.23 eV (18%). In other hosts those are 0.16 eV (26%) and 0.18 eV (16%)."], "members": [{"member": "amorphous Ta₇₅Si₂₅", "note": "Its record has doubts on 1 of 6 places.", "r²SCAN": 1.73, "PBEsol": 1.64, "RPBE": 1.67}, {"member": "amorphous Ta₅₀Si₂₀N₃₀"}, {"member": "amorphous Ta₃₆Si₁₄N₅₀", "note": "Its record has doubts on 4 of 6 places.", "r²SCAN": 1.79, "PBEsol": 1.5, "RPBE": 1.77}]}]}